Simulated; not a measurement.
{"formula": "Ba2SnO4", "space_group": "I4/mmm", "property": "dielectric response", "method": {"name": "r²SCAN perturbation theory, at 0 K", "program": "dft", "known_error": "In our tests against measurements, in r²SCAN, electronic permittivities of main-group and closed-shell compounds were typically 4% too high (65 crystals), and static ones under 20 were 4% off (85, mostly measured at room temperature)."}, "notes": ["The indices and the reflectance, at normal incidence, hold well below the gap and above the vibrations, and the polarisability is by Clausius and Mossotti's relation. A single permittivity is a mean over directions, and the single index and the reflectance follow from the mean electronic permittivity. The principal indices are listed lowest first, and the birefringence is their spread.", "Tensors have x along a and y in the plane of a and b, and a Born tensor is that of the atom at its site's listed position, with a row for each direction of the field. An element's sites are numbered in the structure's order.", "The listed frequencies are harmonic, at Γ and transverse, with each degenerate set given once. Stability away from Γ wasn't calculated.", "The values leave out spin–orbit coupling.", "The remaining notes are on the crystal's structure and ground state.", "The gap in r²SCAN is typically 20 to 30% too narrow, by our tests."], "structure": {"cell": {"a": 4.159, "c": 13.311}, "sites": [["Ba", "4e", 0, 0, 0.3538], ["Sn", "2a", 0, 0, 0], ["O", "4c", 0, 0.5, 0], ["O", "4e", 0, 0, 0.1552]], "relaxed_in": "r²SCAN", "starting_structure": "a measured one from the Crystallography Open Database"}, "values": {"static_permittivity": 17.4, "electronic_permittivity": 3.99, "ionic_permittivity": 13.4, "refractive_index": 2.0, "principal_refractive_indices": [1.989, 1.989, 2.015], "birefringence": 0.027, "reflectance_below_the_gap": 0.111, "electronic_polarisability_Å3_per_formula_unit": 13.7, "static_permittivity_tensor": [[19.6, 0, 0], [0, 19.6, 0], [0, 0, 12.9]], "electronic_permittivity_tensor": [[3.95, 0, 0], [0, 3.95, 0], [0, 0, 4.06]], "born_charges_e": [{"site": "Ba", "mean": 2.68, "tensor": [[2.57, 0, 0], [0, 2.57, 0], [0, 0, 2.9]]}, {"site": "Sn", "mean": 4.15, "tensor": [[4.42, 0, 0], [0, 4.42, 0], [0, 0, 3.63]]}, {"site": "O1", "mean": -2.4, "tensor": [[-2.08, 0, 0], [0, -3.27, 0], [0, 0, -1.86]]}, {"site": "O2", "mean": -2.36, "tensor": [[-2.11, 0, 0], [0, -2.11, 0], [0, 0, -2.86]]}], "infrared_active_frequencies_cm-1": [122, 155, 218, 263, 344, 506, 604], "permittivity_that_each_adds": [5.34, 1.66, 1.57, 3.17, 0.93, 0.35, 0.34], "other_optical_frequencies_cm-1": [91, 154, 236, 267, 524], "highest_polar_longitudinal_frequency_cm-1": 664}, "ground_state": {"method": "r²SCAN", "program": "dft", "energy_above_hull_meV_per_atom": 0, "magnetic_order": "none"}, "notes_on_the_results": {"notes": ["Of the 13.4 that the ions add to the mean permittivity, 5.34 comes from the vibration at 122 cm⁻¹ (kinetic energy 39% Ba, 35% Sn and 26% O), 3.17 from that at 263 cm⁻¹ (82% O and 18% Sn) and 1.66 from that at 155 cm⁻¹ (40% Ba, 39% Sn and 21% O). The polar vibrations' mean frequency, weighted by what each adds and taken over inverse squares, is 161 cm⁻¹.", "The lowest optical vibration's kinetic energy is 100% Ba, and the highest one's 96% O.", "The structure's symmetry forbids piezoelectricity."]}, "run_times": {"this_property": ["r²SCAN DFPT Γ-point phonons, permittivity and Born charges with their ground state (7 atoms, 72 k-points, 72-point k-mesh for the field's response in a reduced basis): 4.4 min on 4 vCPUs (Intel Xeon)."]}}